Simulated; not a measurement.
{"formula": "TlVO(SO4)2", "space_group": "P2_12_12_1", "property": "refractive index and optical absorption", "method": {"name": "r²SCAN by independent particles, moved to HSE06's gap, without excitons, local fields, phonons or spin–orbit coupling", "program": "dft", "known_error": "In our tests on 54 crystals with direct gaps over 1.2 eV, it missed the refractive index measured below the gap by 3% on average, while Abbe numbers were about a quarter too high, and absorption near the edge was often only half the measured."}, "notes": ["If p, d or f levels of Tl form a band edge, spin–orbit coupling mixes them, which can brighten a weak or forbidden transition, though not one that parity forbids, and can shrink the spread between polarisations.", "The onsets share the error of HSE06's gap. In our tests on 25 oxides of early transition metals to which it gave 2 to 4 eV, HSE06 missed the measured gap, mostly an edge of absorption, by 0.4 eV on average, and was usually too wide.", "Coordinates of k are in the reciprocal axes of the conventional cell.", "The remaining notes are on the crystal's structure and ground state.", "The gap in r²SCAN is typically 20 to 30% too narrow, by our tests."], "values": {"refractive_index_at_long_wavelengths": 1.9, "electronic_permittivity": 3.61, "refractive_index_at_589_nm": 1.98, "refractive_index_at_589_nm_by_polarisation": {"along a": 2.06, "along b": 1.9, "along c": 1.98}, "birefringence_at_long_wavelengths": 0.087, "birefringence_at_589_nm": 0.16, "abbe_number": 12, "onset_of_direct_absorption_at_1_per_μm_eV": 2.98, "onset_above_band_gap_eV": 0.26, "onset_of_direct_absorption_at_10_per_μm_eV": 3.28, "direct_absorption_at_589_nm_per_μm": 0, "efficiency_of_an_ideal_solar_cell_0.5_μm_thick_by_direct_absorption_percent": 4.3}, "structure": {"cell": {"a": 4.945, "b": 8.846, "c": 16.95}, "sites": [["Tl", "4a", 0.2254, 0.0865, 0.4446], ["V", "4a", 0.2471, 0.1692, 0.1918], ["S", "4a", 0.2436, 0.3755, 0.9255], ["S", "4a", 0.2467, 0.7706, 0.1991], ["O", "4a", 0.0214, 0.1928, 0.2855], ["O", "4a", 0.026, 0.9156, 0.6116], ["O", "4a", 0.0463, 0.3327, 0.7383], ["O", "4a", 0.0533, 0.5866, 0.3601], ["O", "4a", 0.2079, 0.2327, 0.6151], ["O", "4a", 0.2138, 0.5176, 0.4889], ["O", "4a", 0.2437, 0.336, 0.163], ["O", "4a", 0.2409, 0.7821, 0.445], ["O", "4a", 0.2459, 0.0828, 0.7371]], "relaxed_in": "r²SCAN", "starting_structure": "a calculated one from the Materials Cloud three-dimensional crystals database, as copied in the data set Massive Atomic Diversity"}, "ground_state": {"method": "r²SCAN", "program": "dft", "energy_above_hull_meV_per_atom": 0, "magnetic_order": "none"}, "notes_on_the_results": {"notes": ["Every transition is moved up by 1.02 eV, which makes the least direct gap 2.96 eV, as in HSE06. The band gap in HSE06 is 2.72 eV, and without phonons nothing is absorbed between the two.", "The transition across r²SCAN's least direct gap, at a point near k = (0, 0.25, 0), is weak: its Kane energy 2|p|²/m is 0.04 eV, as a mean over polarisations (0.08 along a, 0.01 along b and 0.03 along c). Several states lie at each end, and the Kane energy is summed over those at one end. The first transition at that point whose mean Kane energy is 1 eV or more lies 0.75 eV higher.", "Some polarisation reaches 1 per μm at 2.97 eV, and at 3.19 eV all of them do, a spread of 0.22 eV. By axis, it is first reached at 2.97 eV along a, 3.19 eV along b and 2.98 eV along c.", "Up to 10 eV, the mean ε₂, smoothed by 0.1 eV, has 7 peaks, of which the lowest in energy and the most prominent are 2.7 at 3.7 eV, 2.6 at 6.5 eV, 3.2 at 7.4 eV and 3.2 at 8.4 eV.", "Sunlight (AM1.5G) offers 3.8 mA/cm² above the band gap of 2.72 eV, of which a film 500 nm thick on a mirror, with no reflection at its front, absorbs 2.0 by direct transitions. With only the radiative loss of a perfect absorber with that gap, a film's efficiency would be 4.3%."]}, "run_times": {"this_property": ["HSE06 single point with band energies (52 atoms, 18 k-points, bands at 7 k-points): 76 s on 32 vCPUs (AMD EPYC).", "r²SCAN single point with independent-particle optics (52 atoms, 24 k-points, 361 bands, k·p interpolation between the k-points): 1.8 min on 16 vCPUs (AMD EPYC).", "r²SCAN single point with independent-particle optics (52 atoms, 24 k-points, 1 k-point for the optics, 94 empty bands): 48 s on 16 vCPUs (AMD EPYC).", "Together these used 81 vCPU-minutes."]}}